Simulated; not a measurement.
{"formula": "Y2MnCo3Ge4", "space_group": "P-4m2", "property": "magnetocrystalline anisotropy and orbital moments", "method": {"name": "r²SCAN with spin–orbit coupling, in the projected form, by second variation, summed by tetrahedra", "program": "dft", "known_error": "On 20 ferromagnetic metals in our tests, given their measured structures and orders, it had the measured easy direction for 16 and the anisotropy constant within a factor of two for 10, but another order can reverse its sign. r²SCAN has no unique form for spins that can tilt. On 60 random magnets with small cells, in the DFT code but with smearing, older PAW data and coarser k-meshes, the spin–orbit part in its multicollinear form, which we trust less, differed from the projected form's by a median of 21%, and had the other sign for 6. In the projected form, second variation came within 10% of self-consistent runs for 56 of the 58 of those that had both."}, "notes": ["The anisotropy is for 0 K, and includes the dipolar energy. We haven't tested the orbital moments against measurements.", "The remaining notes are on the crystal's structure and ground state.", "r²SCAN puts the magnetic metals Cr, Fe and Co too low in energy beside many of their compounds, so one that has been made can seem unstable, most of all where that element is among its competing phases.", "r²SCAN can give a metal moments that are too large, or that the real one lacks, and can choose the wrong order."], "caution": "Some of these results are doubtful; see the notes after them.", "values": {"anisotropy_constant_MJ_per_m3": -0.19, "anisotropy_energy_meV_per_magnetic_atom": -0.098, "easy_plane_at_right_angles_to": "c", "direction_is_clear_of_the_k_point_error": true, "orbital_moments_μB": {"spins along c": {"Mn": 0.022, "Co1": 0.107, "Co2": 0.009}, "spins along a": {"Mn": 0.017, "Co1": 0.087, "Co2": 0.01}}}, "structure": {"cell": {"a": 4.021, "c": 10.103}, "sites": [["Y", "2g", 0, 0.5, 0.2648], ["Mn", "1a", 0, 0, 0], ["Co", "1b", 0.5, 0.5, 0], ["Co", "2g", 0, 0.5, 0.6197], ["Ge", "1c", 0.5, 0.5, 0.5], ["Ge", "1d", 0, 0, 0.5], ["Ge", "2g", 0, 0.5, 0.8483]], "relaxed_in": "r²SCAN", "starting_structure": "a calculated one from the Alexandria database"}, "ground_state": {"method": "r²SCAN", "program": "dft", "energy_above_hull_meV_per_atom": 58, "magnetic_order": "antiferromagnetic"}, "notes_on_the_results": {"notes": ["In the calculated order, spins are parallel out to 8.99 Å, and opposed in all of the Co1–Co1 pairs at 10.10 Å and in all of the Mn–Mn pairs at 10.10 Å. An element's sites are numbered as they come in the structure. The real crystal's pattern can be another.", "Spin–orbit coupling is added to the collinear state by second variation. In r²SCAN the spin moments within atomic spheres are Mn ±3.65, Co1 ±1.77, Co2 ±0.14, Ge3 ±0.05 μB. The magnetic atoms are taken to be those of Mn and Co1.", "The spins lie in the plane at right angles to c. Along c they cost 0.098 meV per magnetic atom more, so K = −0.193 MJ/m³, to within about 0.016 from the k-points and how they are summed.", "In meV per magnetic atom, the energy along a less that along c is made of −0.008 from spin–orbit coupling in second variation with smearing, +0.017 from removing the smearing and −0.107 from the dipolar fields between the atoms (without a sample's shape). Half the change in each element's spin–orbit energy is Y −0.008, Mn +0.039, Co −0.020, Ge −0.020. That splits what two elements cause together equally between them, and would add up to the first part if second order were exact. The shares leave out what removing the smearing adds, so they are at best a rough guide to which element causes the anisotropy.", "Orbital moments are means over a site's atoms, projected on orthogonalised (Löwdin) atomic orbitals, in second variation, and positive where parallel to the atom's spin.", "The elements' parts nearly cancel, so second variation may be far off a self-consistent result.", "The dipolar part is summed over the spin density of the run without spin–orbit coupling. It leaves out each atom's field on itself, taking an atom to be all the points that lie nearest to it. With touching spheres as the atoms, it would be −0.105 meV per magnetic atom, in place of −0.107.", "In its projected form, r²SCAN sees the spin density only along the direction that is being tested, so a tilt of the spins away from that direction has no exchange field.", "The finest k-mesh has 1,296 points. The directions' energies are summed on it by tetrahedra, which have no smearing but converge more slowly with the k-mesh. The density, the spin and orbital moments and the elements' shares have a Gaussian smearing of 0.1 eV. The PAW data and the cutoff, of 561 eV, are the defaults of the DFT code."]}, "run_times": {"this_property": ["r²SCAN single point (20 atoms, 162 k-points, spin-polarised): 57 s on 8 vCPUs (Intel Xeon).", "NumPy and SciPy, dipolar sum over the spin density: 8 s on 8 vCPUs (Intel Xeon).", "r²SCAN single point with force-theorem magnetic anisotropy, continued from the converged state, 2 runs (20 atoms, 162 k-points, spin-polarised): 3.9 min and 11 min (1,296-point k-mesh for the non-self-consistent bands) on 8 vCPUs (Intel Xeon).", "Together these used 2.1 vCPU-hours."]}}